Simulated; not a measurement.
{"formula": "TlHgO(PO4)", "space_group": "C2/c", "property": "electric field gradients and quadrupole couplings", "method": {"name": "r²SCAN", "program": "dft", "known_error": "These runs use's own PAW data, which differ from the ground state's."}, "notes": ["The gradients are for atoms at rest. Vzz is the tensor's principal value of largest size. A coupling is the size of eQVzz/h, for the isotope's tabulated quadrupole moment Q (Stone, IAEA, INDC(NDS)-0833, 2021). A site's number counts its element's sites in the structure's order.", "Spin–orbit coupling is left out, which can move the gradients at and beside Tl and Hg. In our tests it moved some heavy elements' by next to nothing, and Bi's in Bi₂Se₃ by over half.", "We haven't compared a gradient at Tl and Hg with measurement, so the known error doesn't cover it.", "The remaining notes are on the crystal's structure and ground state.", "The gap in r²SCAN is typically 20 to 30% too narrow, by our tests."], "values": {"sites": {"Tl": {"Vzz_1e21_V_per_m2": -41.6, "asymmetry": 0.35}, "Hg": {"Vzz_1e21_V_per_m2": -41.3, "asymmetry": 0.75, "Vzz_axis": "along b (towards a neighbouring O)", "isotope": "201Hg", "quadrupole_coupling_size_MHz": 386, "highest_NQR_line_MHz": 210}, "P": {"Vzz_1e21_V_per_m2": 1.55, "asymmetry": 0.16}, "O1": {"Vzz_1e21_V_per_m2": -16.1, "asymmetry": 0.02, "isotope": "17O", "quadrupole_coupling_size_MHz": 9.97, "highest_NQR_line_MHz": 2.99}, "O2": {"Vzz_1e21_V_per_m2": 8.97, "asymmetry": 0.29, "isotope": "17O", "quadrupole_coupling_size_MHz": 5.55, "highest_NQR_line_MHz": 1.64}, "O3": {"Vzz_1e21_V_per_m2": 8.29, "asymmetry": 0.71, "isotope": "17O", "quadrupole_coupling_size_MHz": 5.13, "highest_NQR_line_MHz": 1.42}}}, "structure": {"cell": {"a": 7.344, "b": 8.87, "c": 7.465, "beta": 114.19}, "sites": [["Tl", "4a", 0, 0, 0], ["Hg", "4e", 0, 0.3382, 0.25], ["P", "4e", 0, 0.6692, 0.25], ["O", "4e", 0, 0.1055, 0.25], ["O", "8f", 0.0986, 0.233, 0.6443], ["O", "8f", 0.1556, 0.4404, 0.8989]], "relaxed_in": "r²SCAN", "starting_structure": "a calculated one from the Alexandria database"}, "ground_state": {"method": "r²SCAN", "program": "dft", "energy_above_hull_meV_per_atom": 7, "magnetic_order": "none"}, "run_times": {"this_property": ["r²SCAN single point with electric field gradients (16 atoms, 175 k-points): 33 s on 4 vCPUs (Intel Xeon)."]}}